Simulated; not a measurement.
{"formula": "Cs2Rb2ZnP2", "space_group": "R-3m", "property": "relaxed structure and formation energy", "method": {"name": "r²SCAN+rVV10", "program": "dft"}, "notes": ["A learned potential took the relaxation's first steps, and DFT finished it. No distortion of lower symmetry was looked for, except any that an order of spins or orbitals brings, so the crystal may be unstable against one.", "The hull is built from a list of measured and predicted phases of these elements, in the same method. Most of those were relaxed by a learned potential and then loosely by DFT, which in a few left the potential's cell as it was.", "The formation energy is relative to bcc Cs, bcc Rb, hcp Zn and black P (measured enthalpies usually start from red P or else from white P, which lies higher).", "Our list of phases has no other structure of this formula, so none was compared."], "caution": "Some of these results are doubtful; see the notes after them.", "structure": {"cell": {"a": 5.901, "c": 27.734}, "sites": [["Cs", "6c", 0, 0, 0.2074], ["Rb", "6c", 0, 0, 0.3771], ["Zn", "3a", 0, 0, 0], ["P", "6c", 0, 0, 0.079]], "relaxed_in": "r²SCAN+rVV10", "before_relaxation": {"source": "a calculated one, made by putting other elements into a structure from the Materials Project or the Crystallography Open Database and relaxing it with the learned potential PET-OMat", "space_group": "R-3m", "cell": {"a": 6.046, "c": 27.947}, "sites": [["Cs", "6c", 0, 0, 0.2081], ["Rb", "6c", 0, 0, 0.3801], ["Zn", "3a", 0, 0, 0], ["P", "6c", 0, 0, 0.0797]]}}, "values": {"formation_energy_eV_per_atom": -0.51, "energy_above_hull_meV_per_atom": 2, "cohesive_energy_eV_per_atom": 2.22, "band_gap_eV": 1.03, "gap_is_direct": false, "least_direct_gap_eV": 1.28, "density_g_per_cm3": 3.36, "volume_Å3_per_atom": 39.83, "magnetic_order": "none", "dimensions_of_bonding": 3, "is_polar": false, "nearest_neighbours_Å": {"Zn–P": 2.19, "Rb–P": 3.54, "Cs–P": 3.56}, "neighbours": {"Cs": "4 P (1 at 3.56 and 3 at 3.65 Å) [CsP₄ tetrahedron]", "Rb": "3 P at 3.54 Å [RbP₃, with angles of 113°]", "Zn": "2 P at 2.19 Å (180° apart)", "P": "1 Zn at 2.19 Å, 3 Rb at 3.54 Å and 4 Cs (1 at 3.56 and 3 at 3.65 Å) [PZnRb₃Cs₄ cube]"}, "shortest_distances_of_other_pairs_Å": {"Rb–Zn": 3.62}, "lowest_mixture_of_other_formulas": [{"formula": "Cs4ZnP2", "space_group": "R-3m", "share_of_atoms": 0.5, "formation_energy_eV_per_atom": -0.533, "structure_is_by_analogy": true}, {"formula": "Rb4ZnP2", "space_group": "R-3m", "share_of_atoms": 0.5, "formation_energy_eV_per_atom": -0.491, "structure_is_by_analogy": true}], "energy_above_that_mixture_meV_per_atom": 2}, "notes_on_the_results": {"notes": ["The relaxed crystal is itself among the listed phases, one from OQMD.", "No moments survive from a start with parallel spins.", "The band gap is indirect, from the zone-boundary point k = (0.5, 0, 0.5) to Γ. The least direct gap lies at Γ. Here k is in the reciprocal axes of the conventional cell.", "At its size, the gap in r²SCAN+rVV10 is typically 20 to 40% too narrow, by our tests, and can be under half the real one."], "on_the_method": {"known_error": "On compounds with a large volume per atom in our tests, it missed measured formation enthalpies by 0.06 eV per atom and volumes by 1.7% on average. Its competing phases and elements may have used any of our builds. Put on one zero, their energies agreed within 0.13 meV per atom in nine of ten, but about one magnetic run in fifty ended in another state."}}, "run_times": {"relaxation_and_ground_state": ["The learned potential PET-MAD, first guess at the structure, which DFT may not use (7 atoms): 12 s on 4 vCPUs (Intel Xeon).", "r²SCAN+rVV10 single point (7 atoms, 32 k-points, spin-polarised): 11 s on 4 vCPUs (Intel Xeon).", "r²SCAN+rVV10 relaxation (7 atoms, 64 k-points, 6 steps): 7 s on 4 vCPUs (AMD EPYC).", "r²SCAN+rVV10 relaxation (7 atoms, 196 k-points, 2 steps): 7 s on 16 vCPUs (Intel Xeon).", "r²SCAN+rVV10 single point with band energies, 2 runs (7 atoms, 32 k-points): 5 s (bands at 40 k-points) and 10 s (bands at 19 k-points) on 4 vCPUs.", "Together these used 4.9 vCPU-minutes."]}}